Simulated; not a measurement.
{"formula": "AgRh2F11", "space_group": "I4/mcm", "property": "magnetic moments under pressure", "method": {"name": "r²SCAN, from cells of slightly less and more volume with the shape and atoms relaxed, at 0 K", "program": "dft", "known_error": "In our tests of r²SCAN on three strongly magnetic metals, the net moment's fall with pressure was within 12% of the measured one in two of them, but three times too small in YFe₂, and in 29 crystals whose d ln m/d ln V was 1 or more, another meta-GGA found no magnetic order in half, and typically differed by a factor of two in the rest."}, "notes": ["The remaining notes are on the crystal's structure and ground state.", "Without a U, r²SCAN can turn an insulating oxide or halide with moments into a metal.", "r²SCAN can give a metal moments that are too large, or that the real one lacks, and can choose the wrong order."], "caution": "The crystal's structure or ground state is in some doubt; see the notes after the results.", "structure": {"cell": {"a": 8.869, "c": 10.236}, "sites": [["Ag", "4a", 0, 0, 0.25], ["Rh", "8h", 0.1586, 0.6586, 0], ["F", "4d", 0, 0.5, 0], ["F", "8h", 0.3037, 0.8037, 0], ["F", "32m", 0.0552, 0.2344, 0.3708]], "relaxed_in": "r²SCAN", "starting_structure": "a calculated one from the Alexandria database"}, "values": {"log_moment_slope_with_log_volume": 0.03, "hydrostatic_bulk_modulus_GPa": 37.4}, "ground_state": {"method": "r²SCAN", "program": "dft", "energy_above_hull_meV_per_atom": 48, "magnetic_order": "ferromagnetic", "kind_of_order_is_decided_in_this_method": false}, "notes_on_the_results": {"notes": ["With 2% less and more volume (steps of 0.02 in ln V), and the shape and atoms relaxed, in the same magnetic order, the pressure changes by +0.82 and −0.68 GPa, which is a bulk modulus of 37.4 GPa. Each 1% of volume changes a by 0.25% and c by 0.50%.", "The integral of the spin density's size, which is 0.30 μB per atom, changes by −0.05% when squeezed and by +0.05% when stretched, so d ln m/d ln V is 0.03. The net moment doesn't change.", "The remaining notes are on the crystal's structure and ground state.", "The crystal's relaxation began in space group Ibam with 28 atoms in the primitive cell, and ended within 0.03 Å of the higher symmetry of space group I4/mcm.", "The magnetic order is undecided, since the lowest states are too close to rank with confidence.", "The ground state leaves out spin–orbit coupling, which is strong on Rh, and can change or remove the moments, and with them the order and any gap."]}, "run_times": {"this_property": ["r²SCAN relaxation in a fixed cell, 6 runs (28 atoms, 6×6×6 k-mesh, spin-polarised): from 46 s (2 steps) to 94 s (5 steps) on 16 vCPUs, summing to 6.9 min."]}}